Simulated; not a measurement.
{"formula": "RuRh2Pt6", "space_group": "C2/m", "property": "relaxed structure and formation energy", "method": {"name": "r²SCAN", "program": "dft", "known_error": "On alloys and other crystals with few anions or none in our tests, it missed measured formation enthalpies by 0.05 eV per atom and volumes by 1.5% on average. Its competing phases and elements may have used any of our builds. Put on one zero, their energies agreed within 0.13 meV per atom in nine of ten, but about one magnetic run in fifty ended in another state."}, "notes": ["A learned potential took the relaxation's first steps, and DFT finished it. No distortion of lower symmetry was looked for, except any that an order of spins or orbitals brings, so the crystal may be unstable against one.", "The values with spin–orbit coupling rest on a further run, with no atom moved and the spins started along c. All the others leave it out.", "The hull is built from a list of measured and predicted phases of these elements, in the same method. Most of those were relaxed by a learned potential and then loosely by DFT, which in a few left the potential's cell as it was.", "In our tests the cohesive energies of 22 transition metals missed by 0.4 eV per atom on average, and a compound carries its elements' errors in proportion.", "The states at the Fermi level are averaged over about 0.1 eV.", "A label such as Pt1 counts that element's sites, in the structure's order.", "The formation energy is relative to hcp Ru, fcc Rh and fcc Pt.", "Our list of phases has no other structure of this formula, so none was compared.", "The magnetic orders were compared without spin–orbit coupling, which is strong on Ru, and can change which is lowest.", "r²SCAN can give a metal moments that are too large, or that the real one lacks, and can choose the wrong order."], "values": {"formation_energy_eV_per_atom": -0.005, "energy_above_hull_meV_per_atom": 24, "cohesive_energy_eV_per_atom": 5.7, "band_gap_eV": 0.0, "states_at_fermi_level_per_eV_per_atom": 1.45, "unenhanced_sommerfeld_coefficient_mJ_per_K2_per_mol_of_atoms": 3.41, "density_g_per_cm3": 18.45, "volume_Å3_per_atom": 14.77, "magnetic_order": "antiferromagnetic", "kind_of_order_is_decided_in_this_method": true, "net_moment_μB_per_formula_unit": 0.0, "formation_energy_with_spin_orbit_eV_per_atom": -0.006, "band_gap_with_spin_orbit_eV": 0.0, "states_at_fermi_level_with_spin_orbit_per_eV_per_atom": 1.42, "dimensions_of_bonding": 3, "is_polar": false, "nearest_neighbours_Å": {"Rh–Pt": 2.72, "Pt–Pt": 2.74, "Ru–Pt": 2.75}, "neighbours": {"Ru": "12 Pt (8 at 2.75 and 4 at 2.76 Å) [cuboctahedron]", "Rh": "9 Pt at 2.72 to 2.78 Å and 3 Rh at 2.74 Å [cuboctahedron]", "Pt1": "5 Rh (2 at 2.73, 1 at 2.75 and 2 at 2.76 Å), 6 Pt at 2.74 to 2.77 Å and 1 Ru at 2.76 Å [cuboctahedron]", "Pt2": "8 Pt (3 at 2.75, 3 at 2.76 and 2 at 2.77 Å), 3 Ru (2 at 2.75 and 1 at 2.76 Å) and 1 Rh at 2.78 Å [cuboctahedron]", "Pt3": "3 Rh (1 at 2.72 and 2 at 2.76 Å), 7 Pt at 2.74 to 2.77 Å and 2 Ru at 2.75 Å [cuboctahedron]"}, "shortest_distances_of_other_pairs_Å": {"Ru–Ru": 3.89, "Ru–Rh": 3.91}, "lowest_mixture_of_other_formulas": [{"formula": "RhPt3", "space_group": "I4/mmm", "share_of_atoms": 0.73, "formation_energy_eV_per_atom": -0.025, "structure_is_from": "the Materials Project"}, {"formula": "RuPt", "space_group": "P4/nmm", "share_of_atoms": 0.175, "formation_energy_eV_per_atom": -0.037, "structure_is_from": "Alexandria"}, {"formula": "Ru3Rh5Pt4", "space_group": "Pmm2", "share_of_atoms": 0.095, "formation_energy_eV_per_atom": -0.043, "structure_is_from": "our own calculations"}], "energy_above_that_mixture_meV_per_atom": 24}, "structure": {"cell": {"a": 8.72, "b": 3.895, "c": 8.259, "beta": 108.53}, "sites": [["Ru", "2a", 0, 0, 0], ["Rh", "4i", 0.3341, 0, 0.4471], ["Pt", "4i", 0.001, 0, 0.3341], ["Pt", "4i", 0.3336, 0, 0.1103], ["Pt", "4i", 0.3343, 0, 0.7767]], "relaxed_in": "r²SCAN", "before_relaxation": {"source": "a calculated one from the Alexandria database", "space_group": "C2/m", "cell": {"a": 8.792, "b": 3.923, "c": 8.321, "beta": 108.54}, "sites": [["Ru", "2a", 0, 0, 0], ["Rh", "4i", 0.3333, 0, 0.4467], ["Pt", "4i", 0, 0, 0.3336], ["Pt", "4i", 0.3331, 0, 0.1097], ["Pt", "4i", 0.3348, 0, 0.7772]]}}, "notes_on_the_results": {"notes": ["Spin–orbit coupling takes its largest spin moment from 1.14 to 0.68 μB."]}, "run_times": {"relaxation_and_ground_state": ["The learned potential PET-MAD, first guess at the structure, which DFT may not use (9 atoms): 11 s on 4 vCPUs (AMD EPYC).", "r²SCAN single point, 2 runs (9 atoms): 16 s (320 k-points, light settings) and 23 s (72 k-points, spin-polarised) on 4 vCPUs (AMD EPYC).", "r²SCAN single point, 16 runs: from 11 s (9 atoms, 720 k-points) to 51 s (18 atoms, 360 k-points, spin-polarised) on 16 vCPUs (AMD EPYC), summing to 6.5 min.", "r²SCAN relaxation, 6 runs: from 11 s (9 atoms, 675 k-points, 4 steps) to 62 s (18 atoms, 360 k-points, spin-polarised, 4 steps) on 16 vCPUs (AMD EPYC), summing to 3.8 min.", "r²SCAN single point with band energies (18 atoms, 360 k-points, bands at 261 k-points, spin-polarised): 85 s on 16 vCPUs (AMD EPYC).", "r²SCAN single point with density of states (18 atoms, 72 k-points, 576-point k-mesh for the density of states, spin-polarised): 47 s on 16 vCPUs (AMD EPYC).", "r²SCAN+SOC single point with density of states (18 atoms, 72 k-points, 576-point k-mesh for the density of states): 2.9 min on 16 vCPUs (AMD EPYC).", "Together these used 4.1 vCPU-hours."]}}